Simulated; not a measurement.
{"step": "Al(CH3)2ClF* → Al(CH3)2Cl* + F*", "face": "Al₃Ti(110)", "about": "Part of a network of reactions for the thermal atomic layer deposition of Al3Ti on itself. The slab was cut from the crystal at rev-vdW-DF2's lattice (a = 3.833, c = 8.610 Å), and is 8.1 Å thick, with its lowest 57% of atoms held and Al outermost. In rev-vdW-DF2 it had the lowest surface energy of 23 endings of 9 low-index faces that aren't polar, each in its smallest cell, at chemical potentials midway between those of the film's equilibria with its two neighbouring solids. In rev-vdW-DF2's tests of this slab with Cl, CO and an adatom, a finer k-mesh than the energies' moved an energy of adsorption by up to 0.03 eV (1.9%), a wider cell (where the site was the same) by 0.007 eV (0.5%), and more held layers by 0.07 eV (4.5%), where the percentages are of those energies' mean size.", "method": "Plane-wave PAW DFT in our DFT code. rev-vdW-DF2 made the structures and vibrations, from starts that learned potentials proposed, and r²SCAN+rVV10, optB88-vdW and RPBE are single points on those structures. optB88-vdW is close kin to rev-vdW-DF2, so their agreement shows little, and RPBE has no dispersion, so it binds large fragments too weakly. A star marks what is adsorbed. Each fragment is alone in its cell on a clean face, where a film that grows is crowded and rough. Energies are electronic, with no zero-point energy unless they say so. The slab is Al66Ti18, with its lowest 48 atoms held, in a cell of 1.40 nm² by 27.5 Å, with a dipole correction. Its k-mesh is 2×2 shifted for structures and 3×3 shifted for energies, which are extrapolated from a Gaussian smearing of 0.2 eV. Each energy had a search for lower electronic states. rev-vdW-DF2's also tested for a magnet, and the other methods have spin only where it found one. Wavenumbers are with the slab held still, so by the reduced mass the stretch of a bond to one of its atoms is too low, by up to about half where that atom is much the lighter. Reactants and products are each at their lowest found, and apart, from runs that aren't among those timed here. For a metal complex that any cycle doses, a whole silane, H2, O2, O3 and N2O, that is only among the forms in which it lands from the gas. Atoms count as bonded within 1.22 times the sum of their covalent radii plus 0.1 Å, and hollows of different stacking aren't told apart.", "search": "The learned potential PET-MAD began 18 scans and 40 guesses with the bonds half made, and refined the lowest, which it also tried at 24 other places. Another learned potential climbed from 32 copies of the lowest tops. DFT tried 2 of the lowest paths, and a lower one may exist. Moves between sites and conformers are taken to be faster than the step. One calculator jumped between all these structures, which is the likely cause of any warning on its trajectory's energy.", "known_errors": ["Against 15 barriers of small molecules on Ru, Rh, Ir and NiAl, derived from measurements (three are those of functionals that match molecular beams, one of them RPBE), the mean absolute error was 0.41 eV (46% of the mean size) in rev-vdW-DF2, 0.50 (55%) in r²SCAN+rVV10, 0.35 (39%) in optB88-vdW and 0.16 (18%) in RPBE. On average rev-vdW-DF2 put the 7 from the gas 0.56 eV (77%) too low, the 5 splittings on the surface 0.29 eV (31%) too low and the 3 recombinations 0.28 eV (22%) too high. In rev-vdW-DF2, 29 differences between them of over 0.2 eV (0.87 on average) were 58% off, and 86% had the right sign. So rev-vdW-DF2 missed our pass mark (0.2 eV and 25%, with differences under 50% off and 85% right in sign). RPBE met it. Trends between faces are barely tested. No measured case had a halogen, a precursor or a large ligand, or was on Mo or a silicide.", "In all 26 whole reactions that were checked against tabulated enthalpies (of metal halides, carbonyls and RuO₄), all four methods put the way from the gaseous precursor to the film too far uphill, by a mean 1.6 to 1.9 eV a molecule (47% to 57% of the mean size). Their spread doesn't show this error, and how it's shared among the steps is unknown.", "A random 162 steps were searched again on PET-MAD alone, about three times as hard and from another seed. In rev-vdW-DF2 its top was over 0.1 eV lower (about 14% of a typical barrier) in 24, and that much higher in 11. Only 10 of the lower ones were converged saddles that lead to the products, and those were at most 0.5 eV lower.", "As a test of the program alone, VASP made r²SCAN+rVV10 single points on the same structures for 1099 steps of smaller fragments without spin. Its barriers differed from our DFT code's by a mean 0.004 eV (0.6% of their mean size), and by at most 0.03."], "outcome": "The top is a saddle that was converged on DFT's forces, with a negative curvature along its mode. DFT relaxations from its two sides gave the structures before and after it. Those could stop at 0.05 eV/Å, so either may be a shelf and no true minimum.", "top_above_the_reactants_eV": {"r²SCAN+rVV10": 1.19, "optB88-vdW": 1.1, "RPBE": 1.17}, "reaction_energy_eV": {"rev-vdW-DF2": 0.57, "r²SCAN+rVV10": 0.62, "optB88-vdW": 0.7, "RPBE": 0.83, "range": "0.26 eV, 38% of their mean size (0.13 eV without RPBE)", "signs": "agree"}, "rates": {"about": "By transition-state theory, at kT/h over the highest in free energy of the top and the two sides, with no tunnelling, diffusion or count of equivalent paths. Where two fragments meet, a constant is per site, and is to be multiplied by both coverages. The adsorbate's atoms vibrate harmonically on a rigid slab, with imaginary modes and those under 50 cm⁻¹ raised to that, which understates the entropy of what is loosely bound.", "°C": [200, 300, 400], "forward": {"rev-vdW-DF2_zero_point_change_to_the_top_eV": -0.04, "rev-vdW-DF2_prefactor_over_the_top_at_300_°C_per_s": "1.2e+13", "log10_rate_constant_per_s": {"rev-vdW-DF2": [2.0, 4.0, 5.3], "r²SCAN+rVV10": [0.7, 2.9, 4.5], "optB88-vdW": [1.6, 3.7, 5.1], "RPBE": [0.9, 3.1, 4.6], "range": [1.3, 1.1, 0.8], "range_without_RPBE": [1.3, 1.1, 0.8]}}, "backward": {"rev-vdW-DF2_zero_point_change_to_the_top_eV": 0.01, "rev-vdW-DF2_prefactor_over_the_top_at_300_°C_per_s": "1.9e+13", "log10_rate_constant_per_s": {"rev-vdW-DF2": [7.9, 8.9, 9.5], "r²SCAN+rVV10": [7.2, 8.2, 9.0], "optB88-vdW": [8.9, 9.7, 10.3], "RPBE": [9.6, 10.3, 10.7], "range": [2.4, 2.1, 1.7], "range_without_RPBE": [1.7, 1.5, 1.3]}}}, "in_rev-vdW-DF2": {"apart": {"Al(CH3)2ClF*": "Cl to 1 Al; F to 1 Al", "Al(CH3)2Cl*": "Al to 4 Al and 1 Ti; Cl to 2 Al", "F*": "F to 2 Al"}, "along_the_path": {"before": {"eV_against_the_top_on_the_structures_mesh": -1.06, "parting_Al1–F11_Å": 1.82, "bonded": "Cl to 1 Al; F to 1 Al"}, "top": {"eV_against_the_top_on_the_structures_mesh": 0.0, "parting_Al1–F11_Å": 2.37, "bonded": "Al to 1 Al; Cl to 1 Al; F to 2 Al"}, "after": {"eV_against_the_top_on_the_structures_mesh": -0.13, "parting_Al1–F11_Å": 2.98, "bonded": "Al to 2 Al; Cl to 1 Al; F to 2 Al"}}, "at_the_top": {"bonds_to_the_slab_Å": {"Al1–Al(s)": [3.04], "Cl10–Al(s)": [2.45], "F11–Al(s)": [1.97, 2.02]}, "own_bonds_Å": {"Al1–C2": 1.95, "Al1–C6": 1.95, "Al1–Cl10": 2.31, "Al1–F11": 2.37}, "bader_charge_e": -1.13, "bader_charges_e": {"Al1": 2.21, "C2": -0.72, "C6": -0.72, "Cl10": -0.89, "F11": -1.02}, "work_function_eV": {"clean": 4.3, "with_it": 4.28}, "largest_move_of_a_slab_atom_Å": 0.17, "wavenumbers_cm-1": "166i 32 43 47 73 76 83 114 120 146 154 164 187 265 324 545 593 647 683 706 711 1176 1179 1390 1394 1396 1403 2925 2929 2995 3001 3014 3018", "structure_Å": "Al1 0.00 0.00 2.90; C2 0.48 1.80 3.48; H3 1.55 1.89 3.70; H4 -0.09 2.09 4.37; H5 0.24 2.54 2.69; C6 0.45 -1.80 3.51; H7 1.53 -1.98 3.48; H8 0.11 -1.94 4.55; H9 -0.05 -2.56 2.90; Cl10 -2.29 0.06 2.61; F11 1.84 0.05 1.42; Al(s) 0.58 0.18 -0.08; Al(s) -2.12 0.20 0.17; Al(s) 3.31 0.17 0.04"}}, "run_times": ["a search for a fragment's poses with the learned potential PET-MAD (95 atoms): 562 s on 16 vCPUs (AMD EPYC).", "a search for a step's saddles with the learned potential PET-MAD (95 atoms): 1,644 s on 16 vCPUs (AMD EPYC).", "rev-vdW-DF2 search for a saddle and its ends in our DFT code, with the learned potential PET-MAD choosing the steps, 2 runs (95 atoms): 487 to 591 s each on 16 vCPUs (AMD EPYC).", "rev-vdW-DF2 relaxation of a slab in our DFT code (84 atoms): 22 s on 16 vCPUs (AMD EPYC).", "rev-vdW-DF2 single point on a slab in our DFT code, with a search for lower electronic states, 3 runs (84 to 95 atoms): 15 to 438 s each on 16 vCPUs (AMD EPYC, Intel Xeon).", "r²SCAN+rVV10 single point on a slab in our DFT code, with a search for lower electronic states, 2 runs (84 to 95 atoms): 85 to 220 s each on 16 vCPUs (AMD EPYC, Intel Xeon).", "optB88-vdW single point on a slab in our DFT code, with a search for lower electronic states, 2 runs (84 to 95 atoms): 29 to 77 s each on 16 vCPUs (AMD EPYC).", "RPBE single point on a slab in our DFT code, with a search for lower electronic states, 2 runs (84 to 95 atoms): 21 to 60 s each on 16 vCPUs (AMD EPYC, Intel Xeon).", "searches for saddles and their ends with a learned potential, and not DFT (95 atoms): 7 s on one shared H100.", "rev-vdW-DF2 force constants of an adsorbate by finite differences in our DFT code, 2 runs (95 atoms): 360 to 576 s each on 16 vCPUs (AMD EPYC)."]}